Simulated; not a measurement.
{"property": "hyperfine couplings of a paramagnetic defect, as ESR and ENDOR would see them", "host": "bixbyite In₂O₃", "formula": "In2O3", "defect": "Pd on a site of In", "symbol": "Pd_In", "charge": 0, "spin_S": "1/2", "lies_on": "site 1 of In's 2 kinds (6 O at a mean 2.18 Å in the crystal)", "method": "Every coupling is calculated by DFT, and not measured, in the plane-wave PAW program VASP 6.6.1 (a patched build), with the tensors as in Szász, Hornos, Marsman and Gali (Phys. Rev. B 88, 075202). Each is under its method's name: the screened hybrid HSE06; DD-PBE0, an unscreened hybrid with a share of 1/ε∞ = 0.232 of exact exchange (with ε∞ from r²SCAN in our DFT code); the meta-GGA r²SCAN; or the GGA PBEsol. With less exact exchange a trapped carrier tends to spread further. The cell has 160 sites, on r²SCAN's lattice from our DFT code, with one mean-value k-point, a cutoff of 400 eV and the PAW files In_d, O and Pd_sv_GW. The starting structure and the spin came from an earlier search over sites, shapes and spins, in r²SCAN and HSE06 in our DFT code. HSE06 relaxed it at that spin, aiming at forces under 0.05 eV/Å. Each method was then made self-consistent at that one structure and spin, from HSE06's orbitals. To show the one k-point's error, which is probably smaller in the hybrids, PBEsol was also run on a 2×2×2 Monkhorst–Pack mesh. The contact term includes VASP's perturbative term for the core's polarisation at O and Pd, which VASP finds with a GGA's potential in every method. It leaves out the frozen core's polarisation at In. No quadrupole coupling is given for Pd, as the field gradient there depends too much on the PAW file or on spin–orbit coupling. The calculation is scalar-relativistic, with no spin–orbit coupling, and so has no g shift and no orbital term. It has no vibrations either. Nuclear spins, moments and abundances are from EasySpin's table, after Stone (IAEA INDC(NDS)-0658 and 0650).", "lab_check": "For transition-metal guests' own nuclei, the method missed its check against 28 measured couplings: HSE06's median error in a coupling's size was 39%, with 8 within 30%. DD-PBE0's was 39%, r²SCAN's 51% and PBEsol's 48%. Even the 16 d³ and d⁵ ions of V to Fe, which have little orbital moment, were all too small in size in HSE06, by 30 to 57%. The 5 d⁷ and d⁸ ions of Co, Ni and Cu, whose orbital term is left out, were all too large, by 15 to 216%. For nuclei other than transition-metal guests' own, the method passed its check against 73 measured couplings of 45 centres: HSE06's median error in a coupling's size was 7%, with 65 within 30%. DD-PBE0's was 7%, r²SCAN's 10% and PBEsol's 19%. HSE06's median error in 16 measured quadrupole couplings' sizes was 8%, and 58 of 71 centres had the point group of their source's model. Signs weren't checked, and many of the measured values were read from abstracts or from others' tables. Another 8 measured centres have no finished calculation.", "known_error": "In tests in HSE06 on a few centres, the largest coupling of the atom with the most spin changed by up to 7% in a cell twice as large (5 centres, in SiC, AlN, Si₃N₄ and HfO₂), by up to 3% with a higher cutoff and finer grids (9 centres), and by under 1% when relaxed further (10). In the first two of those tests, weaker couplings changed by up to 11% and 6%. All of those were at the Γ point. For five more centres in smaller cells of InGaZnO₄, In₂O₃ and ZnO, three of them at a mean-value point, the higher cutoff and finer grids changed none by over 4%. In narrower gaps the spin reaches further, and the errors are larger: for Se⁺ in Si, in PBEsol, 512 sites on a mesh changed the nearest Si's coupling by about 20%, and a weaker one by over a factor of two. Each PAW file was tested on a few small radicals or free ions, against all-electron X2C in PySCF in the same functional, with the coupling's operator by our own code. Each isotope below has VASP's error in a for the worst test with s-like spin, and for the worst with pure p or d spin, whose a comes from polarisation alone, where there was such a test. Those errors are percentages of the all-electron HSE06 value, and a positive one lies on the side away from zero. With p or d spin, much of r²SCAN's and PBEsol's difference from HSE06 in a is this error in the core's treatment, so b and the atoms' spins compare the functionals more fairly. The field gradients weren't tested in that way. Quadrupole couplings of B, Zn, Ga, Ge and In may be somewhat off. Searching 47 defects again, with three times the random moves, found a state that was over 0.1 eV lower at 5 of their 154 stable charges (3%), all in oxides.", "definitions": "Couplings are for H = S·A·I, with the state's whole spin S, and include the sign of the isotope's magnetic moment. The isotropic part a is the contact term. The axial part b is half of the dipolar principal value of largest size, so an axial tensor has a + 2b along its axis and a − b across it. At g = 2, 28.0 MHz splits a line by 1 mT. Vzz is the electric field gradient's principal value of largest size, and η is |Vxx − Vyy|/|Vzz|. In the methods other than HSE06, b and Vzz are from the principal values whose axes lie nearest to HSE06's. An atom's spin is the net spin, in electrons, of all the space that is nearer to it than to any other atom, so a vacancy's is shared among its neighbours. The parts by angular momentum are those within its PAW sphere, which misses much of a diffuse orbital and can take in some of a neighbour's. Places are in Å from the defect's middle. They and the axes are in the Cartesian frame of the primitive cell below. A small v is a vacancy.", "notes": ["In PBEsol on the mesh a level is partly filled, or a filled one lies above an empty one, so there the state isn't a gapped ground state at this spin.", "In PBEsol the largest coupling of the atom with the most spin differs between the one k-point and the mesh by 26% of the larger, so the other methods' values may be rough too.", "Spin lies in the d shell of Pd. Except in high-spin d⁵ and octahedral d³, the missing orbital term can change its couplings by up to a factor of three, or even their sign."], "structure_in_HSE06": {"in_words": "One Pd lies on a 6-fold site of In, with 6 O at 2.06 to 2.27 Å.", "atoms_as_element_x_y_z_spin": ["Pd 0.00 0.00 0.00 0.64", "O -1.27 0.91 -1.34 0.01", "O 1.27 -0.91 1.34 0.01", "O 0.90 -1.32 -1.30 0.02", "O -0.90 1.32 1.30 0.02", "O 1.47 1.40 -1.02 0.14", "O -1.47 -1.40 1.02 0.14"]}, "spin_on_all_atoms_by_element": {"HSE06": {"In": 0.01, "O": 0.35, "Pd": 0.64}, "DD-PBE0": {"In": 0.01, "O": 0.35, "Pd": 0.64}, "r²SCAN": {"In": 0.01, "O": 0.36, "Pd": 0.63}, "PBEsol": {"In": 0.02, "O": 0.43, "Pd": 0.55}, "PBEsol on the mesh": {"In": 0.06, "O": 0.45, "Pd": 0.49}}, "isotopes": {"¹⁰⁵Pd": {"I": "5/2", "γ/2π_MHz/T": -1.959, "Q_barn": 0.66, "natural_abundance_percent": 22.33, "tests_on_radicals": {"with pure d spin": {"all_electron_a_in_HSE06_MHz": 134, "VASP's_error_percent": {"HSE06": 2, "r²SCAN": 11, "PBEsol": 0}}}}, "¹⁷O": {"I": "5/2", "γ/2π_MHz/T": -5.774, "Q_barn": -0.0256, "natural_abundance_percent": 0.038, "tests_on_radicals": {"with s-like spin": {"all_electron_a_in_HSE06_MHz": -275, "VASP's_error_percent": {"HSE06": 3, "r²SCAN": 15, "PBEsol": 6}}, "with pure p spin": {"all_electron_a_in_HSE06_MHz": -58.8, "VASP's_error_percent": {"HSE06": 5, "r²SCAN": 69, "PBEsol": 19}}, "VASP's_error_in_b_in_HSE06_percent": 2}}, "¹¹⁵In": {"I": "9/2", "γ/2π_MHz/T": 9.386, "Q_barn": 0.77, "natural_abundance_percent": 95.71, "tests_on_radicals": {"with s-like spin": {"all_electron_a_in_HSE06_MHz": 3007, "VASP's_error_percent": {"HSE06": -3, "r²SCAN": 0, "PBEsol": 1}}, "with pure p spin": {"all_electron_a_in_HSE06_MHz": -489, "VASP's_error_percent": {"HSE06": -3, "r²SCAN": 2, "PBEsol": -2}}, "VASP's_error_in_b_in_HSE06_percent": 0}}}, "about_the_shells": "No symmetry was imposed on the runs. The approximate point group has those of the crystal's operations that keep the nearby atoms within 0.07 Å (0.2 Å in a flexible network, if its bonds match), and the main spins and their couplings within 15%, in HSE06 or on a mesh if one was run. Spins and tensors are averaged over it, since the supercell and its k-point often have less symmetry than the defect. Where they split like nuclei by more than that, the group found is too low. A shell is the nuclei of one element that lie about as far from the defect's middle and whose principal values match within about 5% of the largest, by symmetry or by chance. Its values are their mean, and its place, neighbours and axis are those of one of them. Only the defect's own atoms, those with the most spin and the most strongly coupled are given, and none that lies nearly as close to the defect's image in the next cell. The values are for one frozen structure, whose spin can be gathered on fewer atoms than ESR finds. A real centre that hops or tunnels between like distortions shows their average, and one on another of the host's sites may differ.", "approximate_point_group": "Ci", "shells": [{"nucleus": "¹⁰⁵Pd", "count": 1, "role": "the defect's own and the one with the most spin in HSE06", "place_Å": "0.00 0.00 0.00", "neighbours": "6 O at 2.06 to 2.27 Å", "spin_on_each_atom": {"HSE06": 0.644, "DD-PBE0": 0.641, "r²SCAN": 0.627, "PBEsol": 0.554, "PBEsol on the mesh": 0.491}, "spin_in_its_sphere_in_HSE06": {"s": 0.002, "p": -0.003, "d": 0.64}, "isotropic_a_MHz": {"HSE06": 59.0, "DD-PBE0": 58.6, "r²SCAN": 68.9, "PBEsol": 24.3, "PBEsol on the mesh": 12.2}, "core's_part_of_a_in_HSE06_MHz": 23.9, "axial_b_MHz": {"HSE06": -36.5, "DD-PBE0": -36.3, "r²SCAN": -32.7, "PBEsol": -32.9, "PBEsol on the mesh": -29.0}, "principal_values_in_HSE06_MHz": [106, 85.4, -14.0], "axis_of_b_in_HSE06": "0.68 0.64 -0.35"}, {"nucleus": "¹⁷O", "count": 2, "place_Å": "1.47 1.40 -1.02", "from_the_nearest_atom_with_the_most_spin_Å": 2.27, "neighbours": "3 In at 2.11 to 2.18 Å and 1 Pd at 2.27 Å", "spin_on_each_atom": {"HSE06": 0.135, "DD-PBE0": 0.136, "r²SCAN": 0.141, "PBEsol": 0.149, "PBEsol on the mesh": 0.136}, "spin_in_its_sphere_in_HSE06": {"s": 0.01, "p": 0.112}, "isotropic_a_MHz": {"HSE06": -76.5, "DD-PBE0": -75.9, "r²SCAN": -81.4, "PBEsol": -67.6, "PBEsol on the mesh": -70.3}, "core's_part_of_a_in_HSE06_MHz": 18.1, "axial_b_MHz": {"HSE06": -21.7, "DD-PBE0": -21.7, "r²SCAN": -22.1, "PBEsol": -22.1, "PBEsol on the mesh": -19.8}, "principal_values_in_HSE06_MHz": [-120, -54.9, -54.7], "axis_of_b_in_HSE06": "0.58 0.59 -0.56", "quadrupole_coupling_eQVzz/h_MHz": {"HSE06": 1.51, "DD-PBE0": 1.51, "r²SCAN": 1.49, "PBEsol": 1.51, "PBEsol on the mesh": 1.72}, "η_in_HSE06": 0.48}, {"nucleus": "¹¹⁵In", "count": 2, "caution": "Some of these results are doubtful; see the notes after them.", "place_Å": "0.03 2.54 -2.18", "from_the_nearest_atom_with_the_most_spin_Å": 3.35, "neighbours": "6 O at 2.14 to 2.24 Å", "spin_on_each_atom": {"HSE06": -0.001, "DD-PBE0": -0.001, "r²SCAN": -0.001, "PBEsol": 0.0, "PBEsol on the mesh": 0.0}, "spin_in_its_sphere_in_HSE06": {"s": -0.001}, "isotropic_a_MHz": {"HSE06": -35.1, "DD-PBE0": -34.7, "r²SCAN": -38.4, "PBEsol": -37.8, "PBEsol on the mesh": -16.1}, "axial_b_MHz": {"HSE06": 0.77, "DD-PBE0": 0.78, "r²SCAN": 0.91, "PBEsol": 1.17, "PBEsol on the mesh": 0.96}, "principal_values_in_HSE06_MHz": [-36.2, -35.5, -33.5], "axis_of_b_in_HSE06": "0.91 0.40 -0.10", "quadrupole_coupling_eQVzz/h_MHz": {"HSE06": 148, "DD-PBE0": 148, "r²SCAN": 141, "PBEsol": 142, "PBEsol on the mesh": 143}, "η_in_HSE06": 0.86, "notes_on_the_results": {"caution": ["Between the one k-point and the mesh, PBEsol differs by over a third in this shell's largest hyperfine coupling, so every method is rough there."]}}, {"nucleus": "¹¹⁵In", "count": 2, "caution": "Some of these results are doubtful; see the notes after them.", "place_Å": "2.19 0.04 -2.53", "from_the_nearest_atom_with_the_most_spin_Å": 3.35, "neighbours": "6 O at 2.14 to 2.24 Å", "spin_on_each_atom": {"HSE06": 0.0, "DD-PBE0": 0.0, "r²SCAN": 0.0, "PBEsol": 0.001, "PBEsol on the mesh": 0.002}, "spin_in_its_sphere_in_HSE06": {"s": -0.001}, "isotropic_a_MHz": {"HSE06": -31.9, "DD-PBE0": -31.5, "r²SCAN": -33.5, "PBEsol": -33.2, "PBEsol on the mesh": -9.44}, "axial_b_MHz": {"HSE06": 1.02, "DD-PBE0": 1.04, "r²SCAN": 1.22, "PBEsol": 1.59, "PBEsol on the mesh": 1.37}, "principal_values_in_HSE06_MHz": [-33.0, -32.8, -29.9], "axis_of_b_in_HSE06": "0.37 0.93 -0.02", "quadrupole_coupling_eQVzz/h_MHz": {"HSE06": -74.7, "DD-PBE0": -74.7, "r²SCAN": -71.1, "PBEsol": -73.8, "PBEsol on the mesh": -75.6}, "η_in_HSE06": 0.95, "notes_on_the_results": {"caution": ["Between the one k-point and the mesh, PBEsol differs by over a third in this shell's largest hyperfine coupling, so every method is rough there."]}}, {"nucleus": "¹⁷O", "count": 2, "place_Å": "0.90 -1.32 -1.30", "from_the_nearest_atom_with_the_most_spin_Å": 2.06, "neighbours": "1 Pd at 2.06 Å and 3 In at 2.17 to 2.24 Å", "spin_on_each_atom": {"HSE06": 0.016, "DD-PBE0": 0.016, "r²SCAN": 0.014, "PBEsol": 0.02, "PBEsol on the mesh": 0.02}, "spin_in_its_sphere_in_HSE06": {"s": 0.002, "p": 0.013}, "isotropic_a_MHz": {"HSE06": -14.0, "DD-PBE0": -13.9, "r²SCAN": -15.2, "PBEsol": -14.5, "PBEsol on the mesh": -10.2}, "core's_part_of_a_in_HSE06_MHz": 2.02, "axial_b_MHz": {"HSE06": -3.36, "DD-PBE0": -3.37, "r²SCAN": -3.0, "PBEsol": -3.52, "PBEsol on the mesh": -3.59}, "principal_values_in_HSE06_MHz": [-20.7, -10.7, -10.5], "axis_of_b_in_HSE06": "-0.55 0.48 0.68", "quadrupole_coupling_eQVzz/h_MHz": {"HSE06": -4.37, "DD-PBE0": -4.35, "r²SCAN": -4.33, "PBEsol": -4.18, "PBEsol on the mesh": -4.35}, "η_in_HSE06": 0.43}, {"nucleus": "¹⁷O", "count": 2, "place_Å": "1.27 -0.91 1.34", "from_the_nearest_atom_with_the_most_spin_Å": 2.06, "neighbours": "1 Pd at 2.06 Å and 3 In at 2.18 to 2.24 Å", "spin_on_each_atom": {"HSE06": 0.014, "DD-PBE0": 0.014, "r²SCAN": 0.012, "PBEsol": 0.018, "PBEsol on the mesh": 0.018}, "spin_in_its_sphere_in_HSE06": {"s": 0.002, "p": 0.011}, "isotropic_a_MHz": {"HSE06": -13.1, "DD-PBE0": -13.1, "r²SCAN": -14.3, "PBEsol": -13.9, "PBEsol on the mesh": -9.47}, "core's_part_of_a_in_HSE06_MHz": 1.7, "axial_b_MHz": {"HSE06": -3.0, "DD-PBE0": -3.02, "r²SCAN": -2.66, "PBEsol": -3.24, "PBEsol on the mesh": -3.27}, "principal_values_in_HSE06_MHz": [-19.1, -10.2, -10.1], "axis_of_b_in_HSE06": "0.51 -0.52 0.68", "quadrupole_coupling_eQVzz/h_MHz": {"HSE06": -4.4, "DD-PBE0": -4.38, "r²SCAN": -4.36, "PBEsol": -4.22, "PBEsol on the mesh": -4.35}, "η_in_HSE06": 0.43}, {"nucleus": "¹¹⁵In", "count": 2, "caution": "Some of these results are doubtful; see the notes after them.", "place_Å": "-2.51 2.17 0.02", "from_the_nearest_atom_with_the_most_spin_Å": 3.32, "neighbours": "6 O at 2.13 to 2.23 Å", "spin_on_each_atom": {"HSE06": 0.0, "DD-PBE0": 0.0, "r²SCAN": 0.0, "PBEsol": 0.0, "PBEsol on the mesh": 0.0}, "isotropic_a_MHz": {"HSE06": -10.1, "DD-PBE0": -10.1, "r²SCAN": -12.8, "PBEsol": -10.3, "PBEsol on the mesh": 1.01}, "axial_b_MHz": {"HSE06": 0.22, "DD-PBE0": 0.22, "r²SCAN": 0.21, "PBEsol": 0.15, "PBEsol on the mesh": 0.14}, "principal_values_in_HSE06_MHz": [-10.4, -10.3, -9.7], "axis_of_b_in_HSE06": "-0.66 0.75 0.01", "quadrupole_coupling_eQVzz/h_MHz": {"HSE06": 124, "DD-PBE0": 124, "r²SCAN": 118, "PBEsol": 121, "PBEsol on the mesh": 122}, "η_in_HSE06": 0.78, "notes_on_the_results": {"caution": ["Between the one k-point and the mesh, PBEsol differs by over a third in this shell's largest hyperfine coupling, so every method is rough there."]}}, {"nucleus": "¹¹⁵In", "count": 2, "place_Å": "0.01 2.52 2.87", "from_the_nearest_atom_with_the_most_spin_Å": 3.81, "neighbours": "6 O at 2.12 to 2.23 Å", "spin_on_each_atom": {"HSE06": 0.001, "DD-PBE0": 0.001, "r²SCAN": 0.001, "PBEsol": 0.001, "PBEsol on the mesh": 0.001}, "isotropic_a_MHz": {"HSE06": 7.47, "DD-PBE0": 7.59, "r²SCAN": 11.6, "PBEsol": 20.6, "PBEsol on the mesh": 15.5}, "axial_b_MHz": {"HSE06": 0.4, "DD-PBE0": 0.41, "r²SCAN": 0.36, "PBEsol": 0.49, "PBEsol on the mesh": 0.43}, "principal_values_in_HSE06_MHz": [8.28, 7.27, 6.87], "axis_of_b_in_HSE06": "0.66 0.47 0.59", "quadrupole_coupling_eQVzz/h_MHz": {"HSE06": -121, "DD-PBE0": -120, "r²SCAN": -115, "PBEsol": -116, "PBEsol on the mesh": -117}, "η_in_HSE06": 0.75}], "agreement_between_methods": {"about": "Each is against HSE06. The overlap is 1 − Σ|s − s′|/Σ(|s| + |s′|) over all atoms, and is 1 where their spins are the same. The counts and the mean are over the shells above that have a principal value of 5 MHz or more in HSE06, and the mean is of the changes' sizes, in the principal value whose axis lies nearest to that of HSE06's largest. DD-PBE0 has nearly HSE06's share of exact exchange in this host, so their agreement is little test.", "DD-PBE0": {"overlap_of_the_atoms'_spins": 1.0, "shells_with_the_same_sign_of_a": "8 of 8", "same_strongest_shell": true, "mean_change_in_the_largest_principal_value_percent": 1}, "r²SCAN": {"overlap_of_the_atoms'_spins": 0.98, "shells_with_the_same_sign_of_a": "8 of 8", "same_strongest_shell": true, "mean_change_in_the_largest_principal_value_percent": 13}, "PBEsol": {"overlap_of_the_atoms'_spins": 0.91, "shells_with_the_same_sign_of_a": "8 of 8", "same_strongest_shell": true, "mean_change_in_the_largest_principal_value_percent": 29}}, "host_crystal": {"space_group": "Ia-3", "primitive_cell_Å": ["5.0785 5.0785 5.0785", "5.0785 -5.0785 -5.0785", "-5.0785 5.0785 -5.0785"], "supercell_matrix": [[-1, 1, 0], [-1, -1, -2], [-1, -2, -1]], "nearest_image_Å": 14.4}, "run_times": ["a rough start in PBEsol or PBEsol+U, an HSE06 relaxation, and the couplings in HSE06 and then in the three other methods, and in PBEsol on a mesh, in VASP (160 atoms): 31,432 s on 32 vCPUs (Intel Xeon)."]}